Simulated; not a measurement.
{"formula": "MgMnCl6", "space_group": "C2", "property": "magnetic ground state among collinear orders", "method": {"name": "r²SCAN+U+rVV10 (U = 1.7 eV on Mn)", "program": "dft", "known_error": "On oxides and halides with a U in our tests, it told rightly whether a magnet has a net moment or is an antiferromagnet in 158 of 184, missed measured ordered moments by 0.3 μB on average, and gave an order to 10 of 11 that really have none. Its competing phases and elements may have used any of our builds. Put on one zero, their energies agreed within 0.13 meV per atom in nine of ten, but about one magnetic run in fifty ended in another state."}, "notes": ["The moments are spins alone, and a site's is that within a sphere whose radius is about 0.4 of its atom's shortest bond.", "A label such as Cl1 counts that element's sites, in the structure's order.", "In our tests on five chlorides and bromides, the gap in r²SCAN with a U was up to 1.5 eV too narrow."], "caution": "Some of these results are doubtful; see the notes after them.", "structure": {"cell": {"a": 6.095, "b": 10.524, "c": 6.076, "beta": 109.06}, "sites": [["Mg", "2a", 0, 0, 0], ["Mn", "2a", 0, 0.3331, 0], ["Cl", "4c", 0.2207, 0.1777, 0.236], ["Cl", "4c", 0.2348, 0.4844, 0.234], ["Cl", "4c", 0.2319, 0.337, 0.7702]], "relaxed_in": "r²SCAN+U+rVV10 (U = 1.7 eV on Mn)", "starting_structure": "a guess, made by putting other elements into another crystal's structure, and relaxing or resizing it with learned potentials"}, "values": {"magnetic_order": "ferromagnetic", "kind_of_order_is_decided_in_this_method": true, "net_moment_μB_per_formula_unit": 3.0, "magnetisation_T": 0.19, "site_moments_μB": {"Mn": 3.17, "Cl1": -0.06, "Cl2": -0.06, "Cl3": -0.05}, "list_of_orders": [{"order": "parallel spins", "energy_meV_per_magnetic_atom": 0}, {"order": "spins opposed in 1/4 of the Mn–Mn pairs at 6.08 Å and all at 7.06 Å", "energy_meV_per_magnetic_atom": 0.9}, {"order": "spins opposed in 1/4 of the Mn–Mn pairs at 6.08 Å and half at 7.06 Å", "energy_meV_per_magnetic_atom": 1.1}, {"order": "spins opposed in half of the Mn–Mn pairs at 6.08 Å and all at 7.06 Å", "energy_meV_per_magnetic_atom": 2.1}]}, "ground_state": {"method": "r²SCAN+U+rVV10", "program": "dft", "energy_above_hull_meV_per_atom": 13}, "notes_on_the_results": {"notes": ["By their coarse meshes of k-points, the list's energies can be several meV off.", "This is the lowest state found from 11 collinear starts. The list's distances and energies, per Mn, are from rougher runs with fewer k-points, on the structure relaxed from parallel spins. With the full k-points, and relaxed only where that promised a gain, the best other state lies 0.9 meV per Mn higher. The list leaves out further states, from +2.7 up."]}}